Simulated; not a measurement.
{"material": "amorphous Sb₂₅In₁₀Te₄₉Se₁₆", "family": "selector and phase-change alloys", "design": {"base": "Te", "second": "In", "second_percent": 10, "third": "Se", "third_percent": 16, "fourth": "Sb", "fourth_percent": 25}, "nominal_atomic_percent": {"In": 10.0, "Sb": 25.0, "Se": 16.0, "Te": 49.0}, "method": "One cell of this glass, which learned potentials quenched from the melt and DFT then relaxed. One cell's values scatter about the glass's. The melts were cooled under a load, which was chosen to bring six trial glasses near their measured densities. So fast a quench leaves more disorder than a real glass has, and the composition may really crystallise or unmix. The cells were relaxed in r²SCAN+rVV10 at one k-point, without spin, first by VASP and then more tightly by our DFT code, which moved this cell's atoms by up to 0.55 Å. The density, the neighbours, the spectrum and HSE06's levels are our DFT code's, of the cells as it left them. The moduli, the formation energy and any dielectric constant are VASP's, of the cells as VASP had left them. A cell counts as relaxed if no force is over 0.15 eV/Å. A learned potential proposes how the ions follow a strain or a field, and directions in which it slides are pinned. That can leave one cell's modulus a fifth too high. The moduli are Voigt's averages, an upper bound. Neighbours are counted within 0.4 Å of the sum of their covalent radii but not across four-membered rings, and their means are over the atoms. The mean bond length averages each kind of bond's median. The formation energy is from the elements' crystals and molecules, whose runs had their own cutoff and k-meshes, with no correction. The electrons' responses are plain r²SCAN's. The spectrum is our DFT code's, of independent electrons on a 2×2×2 mesh, with the empty bands raised by HSE06's shift. Tauc's line is fitted where α is 100,000 to 400,000 per cm. The index is at 1550 nm, from that spectrum alone. The index leaves out the defects' absorption, below the Tauc gap or under 0.25 eV in r²SCAN. From that cut up to the foot of the range of Tauc's fit, or to 0.2 eV above the cut if that is higher, ε₂ is capped by a curve of Tauc's form, (1 − cut/E)², which is scaled to meet the spectrum there, so that ε₂ falls to zero with no step. That shape is a choice. The cut, and the share of ε₂ that the cap keeps, are the whole glass's. A nearly gapless cell's index can be a fifth from the others'. In plain r²SCAN this cell's gap is 0.76 eV at Γ, but 0.64 eV on the spectrum's mesh, so a gap at Γ overstates its band gap.", "check_against_measurements": {"summary": "Against measurements on chalcogenide films and glasses, this method's mean error, and its root-mean-square error in a change, were: density 3% low and 4% (32 cases, and 1 with no value); Young's modulus 14% low and 20% (32 cases); index 7% high and 11% (18 cases); dielectric constant κ 4% high and 24% (8 cases, and 2 with no value); Tauc gap 22% low and 29% (27 cases). Over amorphous materials of all sorts, they were 1% high and 2% for 50 bond lengths, and 1% high and 13% for 53 coordination numbers. Between like materials the Tauc gap did no better than predicting no change. There were too few cases to judge dielectric constant κ. No formation energy or thermal conductivity was compared. The check didn't have the cap on the spectrum, or our DFT code's relaxation, spectra and levels, so the errors with those are untested.", "properties": {"density": {"bar": "met", "least_change_taken_as_resolved": "10%"}, "Young's modulus": {"bar": "missed, with an error in a change of 20%, against a bar of 13% and 44% for predicting no change", "least_change_taken_as_resolved": "22%"}, "refractive index": {"bar": "missed, with an error in a change of 11%, against a bar of 3.5% and 22% for predicting no change", "least_change_taken_as_resolved": "13%"}, "mean bond length": {"bar": "missed, with an error in a change of 2.7% among films, against a bar of 2% and 22% for predicting no change", "least_change_taken_as_resolved": "4%"}, "mean coordination number": {"bar": "missed, with an error in a change of 13% (15% among films), against a bar of 10% and 69% for predicting no change", "least_change_taken_as_resolved": "17%"}}, "failed": {"Tauc gap, between like materials": "an error in a change of 29%, against a bar of 9% and 24% for predicting no change"}}, "atoms_in_the_cell": {"In": 10, "Sb": 24, "Se": 16, "Te": 48}, "density_g_per_cm3": 5.661, "youngs_modulus_gpa": null, "mean_coordination": 2.776, "mean_bond_length_angstrom": 2.8, "formation_energy_ev_per_atom": -0.125, "refractive_index": 3.979, "tauc_gap_ev": 0.935, "bulk_modulus_gpa": null, "shear_modulus_gpa": null, "hse06_gap_between_levels_at_gamma_ev": 1.075, "failures": ["It gave no response to a field. As VASP had left it, its gap in r²SCAN is under 0.25 eV, which is too narrow for a finite field."], "structure_from_the_learned_potential": {"cubic_cell_side_angstrom": 14.804, "positions_angstrom": {"In": [[7.471, 3.506, 5.756], [1.427, 11.831, 4.187], [2.437, 1.256, 9.863], [7.947, 0.345, 3.504], [1.295, 0.795, 6.255], [5.977, 11.475, 3.593], [4.455, 2.033, 3.396], [12.728, 9.178, 8.191], [1.807, 11.65, 0.035], [1.784, 7.409, 10.258]], "Sb": [[10.9, 5.302, 0.417], [13.202, 12.014, 2.137], [3.268, 4.377, 14.794], [9.548, 12.558, 0.106], [11.385, 6.423, 5.304], [0.588, 3.272, 2.962], [12.743, 6.149, 11.76], [10.798, 14.353, 7.447], [8.422, 9.963, 11.89], [4.144, 8.632, 1.799], [9.548, 6.651, 9.166], [4.379, 10.348, 12.063], [14.708, 8.257, 4.805], [11.841, 9.374, 13.694], [3.659, 13.029, 7.672], [6.03, 6.353, 7.32], [8.858, 1.667, 9.815], [13.745, 2.694, 10.074], [6.662, 2.26, 0.1], [0.627, 11.062, 11.033], [9.116, 11.104, 5.644], [13.61, 2.819, 13.96], [8.189, 8.29, 0.884], [4.853, 4.918, 10.805]], "Se": [[7.231, 4.219, 8.268], [3.626, 11.084, 2.505], [1.364, 13.91, 8.531], [3.534, 6.734, 12.14], [12.158, 9.087, 5.564], [5.124, 4.044, 1.827], [2.791, 10.051, 9.849], [6.176, 1.236, 5.202], [0.125, 0.793, 11.376], [13.696, 6.021, 3.87], [0.071, 9.814, 2.664], [3.13, 13.91, 5.226], [14.719, 8.677, 11.762], [8.309, 0.37, 7.632], [10.896, 8.724, 9.974], [2.508, 2.986, 4.794]], "Te": [[1.75, 2.005, 0.613], [6.966, 7.643, 10.387], [4.087, 0.082, 1.414], [10.054, 13.521, 4.28], [7.524, 4.572, 13.427], [1.046, 3.016, 8.082], [13.235, 6.836, 14.583], [13.674, 11.663, 8.914], [11.546, 14.425, 1.19], [13.837, 11.577, 14.063], [13.515, 12.63, 5.228], [11.373, 3.664, 12.312], [3.424, 5.548, 8.437], [10.693, 10.095, 1.416], [14.797, 7.266, 7.95], [8.632, 2.612, 2.058], [1.307, 5.69, 1.642], [2.285, 8.868, 14.466], [3.969, 8.999, 5.82], [5.818, 5.438, 4.684], [1.723, 10.39, 6.636], [2.765, 7.236, 3.952], [4.929, 0.565, 8.688], [12.524, 5.376, 8.149], [11.097, 2.854, 7.638], [0.85, 13.556, 1.966], [9.743, 6.385, 2.76], [11.22, 0.175, 10.234], [10.582, 11.941, 12.369], [6.339, 11.79, 10.341], [8.796, 0.705, 13.517], [7.066, 8.934, 3.537], [0.427, 4.797, 11.481], [8.877, 7.651, 6.63], [6.897, 10.551, 14.21], [9.601, 7.486, 13.066], [6.028, 6.681, 14.387], [6.571, 13.493, 1.694], [13.684, 0.543, 4.851], [6.988, 0.225, 11.469], [3.601, 2.667, 12.036], [10.101, 11.715, 8.186], [6.393, 9.66, 8.533], [3.512, 12.864, 12.956], [6.588, 12.258, 6.186], [12.387, 3.193, 1.677], [13.199, 0.038, 13.75], [10.223, 3.388, 5.087]]}}, "structure_relaxed_by_dft": {"cubic_cell_side_angstrom": 14.98, "positions_angstrom": {"In": [[7.791, 3.654, 5.561], [1.429, 11.985, 4.448], [2.216, 1.359, 9.933], [8.032, 0.345, 3.453], [1.489, 0.943, 6.181], [5.98, 11.685, 3.889], [4.605, 2.044, 3.385], [12.742, 9.397, 8.18], [1.85, 11.307, 0.171], [1.586, 7.103, 10.402]], "Sb": [[10.913, 5.196, 0.495], [13.409, 11.998, 2.208], [3.055, 4.31, 14.944], [9.505, 12.96, 14.814], [11.218, 6.365, 4.946], [0.611, 3.353, 3.133], [13.043, 6.242, 12.116], [11.267, 14.758, 7.505], [8.513, 10.077, 11.86], [4.255, 8.516, 2.427], [9.418, 6.85, 9.2], [4.42, 10.187, 12.078], [14.519, 8.458, 4.943], [11.875, 9.462, 13.717], [3.535, 13.352, 7.773], [6.145, 6.428, 7.185], [9.363, 2.089, 9.814], [13.726, 2.655, 10.467], [6.568, 2.283, 14.95], [0.695, 10.852, 11.353], [9.302, 11.604, 5.85], [13.818, 2.767, 14.34], [8.221, 8.678, 0.73], [5.179, 4.443, 11.022]], "Se": [[7.265, 4.261, 8.085], [3.669, 11.001, 2.908], [1.152, 14.271, 8.313], [4.132, 6.528, 12.171], [12.196, 9.641, 5.647], [5.081, 3.998, 1.668], [2.707, 9.704, 9.972], [6.372, 1.365, 5.197], [0.162, 0.784, 11.57], [13.527, 6.298, 3.731], [0.124, 9.906, 2.876], [3.217, 14.0, 5.237], [0.218, 8.448, 12.261], [8.993, 1.05, 7.465], [10.949, 8.788, 9.964], [2.689, 3.006, 4.854]], "Te": [[1.652, 1.955, 0.831], [6.896, 7.865, 10.263], [4.128, 14.98, 1.504], [10.236, 13.905, 4.41], [7.492, 4.7, 13.637], [0.855, 3.236, 8.074], [13.145, 6.925, 14.921], [13.683, 11.603, 9.569], [11.678, 14.456, 1.151], [14.081, 11.449, 14.323], [13.694, 12.942, 5.326], [11.676, 3.643, 12.521], [3.448, 5.403, 8.968], [10.614, 10.177, 1.205], [14.641, 7.153, 8.083], [8.586, 2.6, 1.904], [1.307, 5.733, 1.824], [2.665, 8.549, 0.076], [3.682, 8.92, 6.393], [6.016, 5.539, 4.514], [1.507, 10.57, 6.896], [2.598, 7.257, 4.393], [4.653, 0.88, 8.572], [12.524, 5.36, 8.413], [13.139, 3.011, 6.785], [0.896, 13.418, 1.978], [9.538, 6.429, 2.608], [11.61, 0.412, 10.345], [10.701, 12.068, 12.438], [6.082, 11.865, 10.473], [8.893, 0.742, 13.504], [7.72, 9.593, 3.538], [0.49, 4.808, 11.923], [8.697, 7.842, 6.682], [6.952, 10.781, 14.151], [9.566, 7.662, 13.13], [5.655, 6.647, 14.338], [6.563, 13.547, 1.824], [14.059, 0.652, 4.678], [7.44, 0.515, 11.152], [3.654, 2.48, 12.348], [10.189, 12.348, 8.45], [6.726, 10.071, 8.405], [3.403, 12.588, 13.169], [6.693, 12.612, 6.427], [12.487, 3.208, 1.823], [13.395, 14.977, 14.032], [10.61, 3.544, 4.989]]}}, "structure_as_vasp_had_left_it": {"cubic_cell_side_angstrom": 14.947, "positions_angstrom": {"In": [[7.753, 3.51, 5.892], [1.424, 11.907, 4.334], [2.295, 1.295, 9.841], [8.031, 0.362, 3.516], [1.374, 0.863, 6.125], [5.947, 11.69, 3.836], [4.573, 2.021, 3.482], [12.758, 9.253, 8.177], [1.838, 11.551, 0.04], [1.793, 7.102, 10.414]], "Sb": [[10.888, 5.274, 0.503], [13.356, 12.018, 2.069], [3.273, 4.327, 14.943], [9.488, 12.991, 14.844], [11.304, 6.558, 5.085], [0.611, 3.371, 3.035], [12.93, 6.25, 12.008], [11.19, 14.641, 7.496], [8.454, 10.078, 11.924], [4.296, 8.654, 2.073], [9.464, 6.811, 9.252], [4.385, 10.163, 12.128], [14.652, 8.372, 4.841], [11.825, 9.497, 13.843], [3.614, 13.261, 7.685], [6.035, 6.335, 7.452], [9.258, 1.926, 9.898], [13.758, 2.628, 10.347], [6.629, 2.395, 0.148], [0.688, 10.846, 11.22], [9.273, 11.452, 5.744], [13.742, 2.861, 14.233], [8.202, 8.588, 0.818], [4.988, 4.734, 11.042]], "Se": [[7.329, 4.245, 8.4], [3.652, 11.089, 2.727], [1.236, 14.152, 8.278], [3.715, 6.579, 12.347], [12.218, 9.386, 5.582], [5.171, 4.052, 1.884], [2.78, 9.707, 9.918], [6.322, 1.256, 5.284], [0.178, 0.727, 11.47], [13.566, 6.271, 3.679], [0.12, 9.896, 2.769], [3.193, 13.96, 5.165], [0.086, 8.454, 12.06], [8.869, 0.893, 7.533], [10.959, 8.801, 10.014], [2.602, 2.986, 4.892]], "Te": [[1.747, 1.983, 0.743], [6.89, 7.792, 10.384], [4.104, 0.094, 1.455], [10.22, 13.809, 4.374], [7.458, 4.81, 13.692], [0.766, 3.071, 8.085], [13.179, 6.925, 14.84], [13.729, 11.587, 9.319], [11.692, 14.506, 1.15], [14.04, 11.571, 14.132], [13.659, 12.854, 5.214], [11.539, 3.692, 12.545], [3.463, 5.264, 8.683], [10.593, 10.217, 1.392], [14.678, 7.084, 8.032], [8.718, 2.622, 2.009], [1.354, 5.725, 1.642], [2.471, 8.782, 14.796], [3.828, 8.937, 6.161], [5.963, 5.386, 4.796], [1.594, 10.466, 6.811], [2.787, 7.298, 4.114], [4.794, 0.733, 8.628], [12.469, 5.362, 8.373], [12.751, 2.975, 6.676], [0.873, 13.511, 1.941], [9.59, 6.483, 2.73], [11.553, 0.29, 10.327], [10.618, 12.055, 12.441], [6.162, 11.81, 10.493], [8.892, 0.755, 13.55], [7.253, 9.251, 3.56], [0.428, 4.784, 11.773], [8.79, 7.778, 6.719], [6.918, 10.74, 14.242], [9.598, 7.615, 13.211], [5.821, 6.834, 14.574], [6.594, 13.576, 1.817], [13.918, 0.61, 4.612], [7.285, 0.443, 11.296], [3.499, 2.605, 12.172], [10.202, 12.121, 8.323], [6.657, 9.943, 8.473], [3.444, 12.709, 12.975], [6.7, 12.46, 6.422], [12.505, 3.267, 1.804], [13.401, 0.063, 13.96], [10.528, 3.593, 4.966]]}}, "notes_on_the_results": {"why_null": "Values of youngs_modulus_gpa, bulk_modulus_gpa and shear_modulus_gpa that aren't known to be sound are left out."}, "run_times": ["melt and quench on a learned NEP in LAMMPS, and an anneal on PET-MAD-S 1.6, 6 runs (98 to 102 atoms): 945 to 1,541 s each on 4 vCPUs (AMD EPYC).", "r²SCAN+rVV10 relaxation in our DFT code, 6 runs (98 to 102 atoms): 111 to 250 s each on 8 vCPUs (AMD EPYC, Intel Xeon).", "r²SCAN optical spectrum and HSE06 levels in our DFT code, 6 runs (98 to 102 atoms): 133 to 241 s each on 16 vCPUs (AMD EPYC, Intel Xeon)."]}